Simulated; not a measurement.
{"formula": "KGdMnS3", "space_group": "Cmcm", "property": "electric field gradients and quadrupole couplings", "method": {"name": "r²SCAN+rVV10", "program": "dft", "known_error": "In our tests on 74 crystals, none a known magnet or with a U, 83 quadrupole couplings lay typically 10% from the measured ones, but small ones can be far off, and in four salts with nearly degenerate d orbitals Fe's Mössbauer splittings were mostly 1.6 to 3 times too large."}, "notes": ["The gradients are for atoms at rest. Vzz is the tensor's principal value of largest size. A coupling is the size of eQVzz/h, for the isotope's tabulated quadrupole moment Q (Stone, IAEA, INDC(NDS)-0833, 2021). A site's number counts its element's sites in the structure's order.", "Spin–orbit coupling is left out, which can move the gradients at and beside Gd. In our tests it moved some heavy elements' by next to nothing, and Bi's in Bi₂Se₃ by over half.", "The gradient at Gd is less sure than the known error says: in our tests on three metals, Gd's was 0.4 to 1.6 times the measured one.", "The gradients are those of the magnetic state, whose order, uneven filling of the orbitals or slight distortion can give a site a gradient or an asymmetry that the structure's symmetry forbids. Where it makes a site's atoms differ, the largest is given. An NQR line leaves out the hyperfine field of that order, which would split it.", "The remaining notes are on the crystal's structure and ground state.", "Without a U, the gap in r²SCAN+rVV10 of a compound with moments on an open d shell can be several times too narrow.", "r²SCAN+rVV10 can choose the wrong magnetic order, or give one to a crystal that really has none."], "structure": {"cell": {"a": 4.034, "b": 13.836, "c": 10.714}, "sites": [["K", "4c", 0, 0.2575, 0.25], ["Gd", "4a", 0, 0, 0], ["Mn", "4c", 0, 0.5366, 0.25], ["S", "4c", 0, 0.9391, 0.25], ["S", "8f", 0, 0.3728, 0.5655]], "relaxed_in": "r²SCAN+rVV10", "starting_structure": "a calculated one from the Open Quantum Materials Database"}, "values": {"sites": {"K": {"Vzz_1e21_V_per_m2": -0.144, "asymmetry": 0.46, "isotope": "39K", "quadrupole_coupling_size_MHz": 0.21, "highest_NQR_line_MHz": 0.109}, "Gd": {"Vzz_1e21_V_per_m2": 9.95, "asymmetry": 0.44, "isotope": "155Gd", "quadrupole_coupling_size_MHz": 306, "highest_NQR_line_MHz": 158}, "Mn": {"Vzz_1e21_V_per_m2": -3.67, "asymmetry": 0.19, "Vzz_axis": "along c", "isotope": "55Mn", "quadrupole_coupling_size_MHz": 29.3, "highest_NQR_line_MHz": 8.72}, "S1": {"Vzz_1e21_V_per_m2": 2.69, "asymmetry": 0.07, "isotope": "33S", "quadrupole_coupling_size_MHz": 4.52, "highest_NQR_line_MHz": 2.26}, "S2": {"Vzz_1e21_V_per_m2": 3.02, "asymmetry": 0.03, "isotope": "33S", "quadrupole_coupling_size_MHz": 5.07, "highest_NQR_line_MHz": 2.54}}}, "ground_state": {"method": "r²SCAN+rVV10", "program": "dft", "energy_above_hull_meV_per_atom": 36, "magnetic_order": "antiferromagnetic"}, "notes_on_the_results": {"notes": ["By Löwdin's projections, Mn's d orbitals hold 5.42 electrons, and dxy + dx²−y² − (dxz + dyz)/2 − dz² is −0.03, with z along the axis of Vzz. These counts move charge from anions to cations, so they compare only between sites with like neighbours, and to about 0.03 electron. A positive imbalance makes Vzz more positive, but uneven p orbitals, which aren't counted, often outweigh it."]}, "run_times": {"this_property": ["r²SCAN+rVV10 single point with electric field gradients (24 atoms, 72 k-points, spin-polarised): 2.6 min on 16 vCPUs (Intel Xeon).", "r²SCAN+rVV10 single point (24 atoms, 72 k-points, spin-polarised): 3.5 min on 16 vCPUs (Intel Xeon).", "Together these used 98 vCPU-minutes."]}}